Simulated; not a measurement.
{"formula": "K4ZnAs2", "space_group": "R-3m", "property": "large polarons", "method": {"name": "r²SCAN+rVV10, by Fröhlich's model and Feynman's solution of it, from the band masses, the Born charges and the vibrations at Γ, with the response to a field in r²SCAN", "program": "dft", "known_error": "In our tests on six simple semiconductors and halides, the electrons' coupling lay within 20% of the value that follows from measurements in five (listed by Devreese, arXiv:cond-mat/0004497) and was half of it in CuCl (whose measured phonon we took from memory), and holes, edges of d or f bands and compounds of Pb, Bi or Po weren't tested."}, "notes": ["Spin–orbit coupling is left out. Where an edge is made of the levels of As, other than s levels, it can change that carrier's mass severalfold, and the other values change with the mass.", "Masses are in electron masses, at the polar phonons' energy from each band edge, and α is the Fröhlich coupling. The model leaves out short-range forces, which can trap a carrier whatever its α.", "Here k is in the reciprocal vectors of the cell that is given.", "The remaining notes are on the crystal's structure and ground state.", "The gap in r²SCAN+rVV10 is typically 20 to 30% too narrow, by our tests."], "caution": "Some of these results are doubtful; see the notes after them.", "values": {"electron_frohlich_coupling": 1.32, "electron_polaron_binding_meV": 24, "electron_polaron_mass_m_e": 0.33, "hole_frohlich_coupling": 4.66, "hole_polaron_binding_meV": 87, "hole_polaron_mass_m_e": null, "mean_longitudinal_polar_phonon_meV": 18}, "structure": {"cell": {"a": 5.69, "c": 26.706}, "sites": [["K", "6c", 0, 0, 0.2085], ["K", "6c", 0, 0, 0.3829], ["Zn", "3a", 0, 0, 0], ["As", "6c", 0, 0, 0.0854]], "relaxed_in": "r²SCAN+rVV10", "starting_structure": "a measured one from the Crystallography Open Database"}, "ground_state": {"method": "r²SCAN+rVV10", "program": "dft", "energy_above_hull_meV_per_atom": 0, "magnetic_order": "none"}, "notes_on_the_results": {"notes": ["ε∞ is 4.50 and ε₀ is 7.68, and 1/ε∞ − 1/ε₀, as a mean over directions, is 0.0914. The longitudinal polar modes that screen most lie between 10 and 19 meV.", "Electrons, at Γ: the conductivity mass is 0.26, and α uses ⟨√m⟩² = 0.26. Summed over the polar modes, α is 1.32, and with a mean phonon of 18 meV the length √(ħ/2mω) is 28.8 Å. The polaron is bound by 23.6 meV, and its mass is 0.33.", "Holes, at the zone-boundary point k = (0, 0.5, 1): the conductivity mass is 2.3, and α uses ⟨√m⟩² = 3.3. Summed over the polar modes, α is 4.66, and with a mean phonon of 17 meV the length √(ħ/2mω) is 8.2 Å. The polaron is bound by 87.2 meV, and its mass is 21. With the band's anisotropy, the coupling is taken to add to the polaron's mass as α = 6.43 would in a round band. By direction and band, the masses run from about 1.0 to 16 or more, so one mass stands for them only roughly. The polaron's mass counts as no value, since at so strong a coupling it rises steeply with any error in α, and the carrier may trap itself.", "With so narrow a calculated gap, ε∞ and a light band's mass can be far off, and the polarons' values with them."]}, "run_times": {"this_property": ["r²SCAN+rVV10 finite-difference Γ-point phonons with their ground state (7 atoms, 108 k-points): 27 s on 16 vCPUs (AMD EPYC).", "r²SCAN DFPT permittivity and Born charges with their ground state (7 atoms, 108 k-points, further k-points of its own for the field's response): 25 s on 16 vCPUs (AMD EPYC).", "r²SCAN+rVV10 single point with band energies (7 atoms, 32 k-points, bands at 56 k-points): 12 s on 4 vCPUs (AMD EPYC).", "r²SCAN+rVV10 single point with band energies (7 atoms, 32 k-points, bands at 98 k-points): 5 s on 16 vCPUs (AMD EPYC).", "Together these used 16 vCPU-minutes."]}}